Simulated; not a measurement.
{"formula": "SrAcVO4", "space_group": "I4mm", "property": "orbital make-up of the electronic states", "method": {"name": "r²SCAN+U (U = 1 eV on V), with Löwdin's projections of the states", "program": "our DFT code", "known_error": "In our tests on eleven compounds of Cr to Ni, VASP's U, which acts on other orbitals than our DFT code's, gave the d states 1 to 9 points more of the valence edge, in one made the lowest empty state another band's, and moved the d states' centre up by up to 0.4 eV and the anion's p down by up to 0.6 in the five where those were compared, while another choice of orbitals often changes a share by 10 to 60% of itself."}, "notes": ["Our DFT code projects the states on free atoms' orbitals, made orthogonal by Löwdin's method, and our own script averages over energy, so counts and shares are approximate.", "A shell's centre is the mean energy of the middle 80% of its filled states, over all its element's atoms, and its marks are the means around their 10% and 90% points. Its count includes its share of the bonds, so a formally empty shell has one too.", "What a shell has below the lowest energy that is counted, as in the 2s bands of N, O and F, is left out, so its count can be short.", "Energies are from the valence-band top, and states are counted down to −12 eV. A shell may have gaps between its marks, so its centre is a mean and needn't be a level. Weight in a distant band can pull a mark far out, and the centre too.", "The U lowers the filled states of the shell that it acts on and raises the empty ones, so these figures depend on its size.", "The shares of the highest filled and the lowest empty state are means over any states that are degenerate with them. Those within 0.3 eV can differ, since a flatter band nearby can outweigh that state.", "The rest of the states lies in shells that aren't named, such as most elements' outer s, or in no orbital, as between the atoms. Most metals' empty p shells aren't projected on, so their neighbours' counts and shares take in part of that weight.", "The empty d shell of Sr is projected on for the shares, and not for the counts.", "The d shells of Sr and Ac are wide enough to take in part of the neighbours' states, so their weight in the filled states can be too high.", "The f shell of Ac is empty in the free atom, so its count is mixed in from other states, and its weight in the filled states depends much on the projection.", "The values leave out spin–orbit coupling.", "The remaining notes are on the crystal's structure and ground state.", "In our tests on oxides, the gap in r²SCAN with a U missed measured ones by 0.5 eV on average, and was about as often too wide as too narrow.", "r²SCAN+U can choose the wrong magnetic order, or give one to a crystal that really has none."], "caution": "The crystal's structure or ground state is in some doubt; see the notes after the results.", "values": {"filled_shells": {"Ac 6d": {"electrons_per_atom": 1.1, "centre_eV": -3.93, "lower_mark_eV": -5.4, "upper_mark_eV": -2.4}, "Ac 5f": {"electrons_per_atom": 0.4, "centre_eV": -3.42, "lower_mark_eV": -5.4, "upper_mark_eV": -2.1}, "V 3d": {"electrons_per_atom": 3.1, "centre_eV": -2.34, "lower_mark_eV": -5.5, "upper_mark_eV": -0.1}, "O 2p": {"electrons_per_atom": 5.0, "centre_eV": -3.61, "lower_mark_eV": -5.4, "upper_mark_eV": -2.3}}, "shares_within_0.3_eV_of_the_valence_band_top_percent": {"V 3d": 74, "O 2p": 20, "Ac 6d": 2, "Sr 4d": 1, "Ac 5f": 1, "the rest": 1}, "shares_within_0.3_eV_of_the_conduction_band_bottom_percent": {"V 3d": 90, "O 2p": 4, "Ac 6d": 2, "Sr 4d": 2, "Ac 5f": 1, "the rest": 1}, "shares_of_the_highest_filled_state_percent": {"V 3d": 72, "O 2p": 26, "Ac 5f": 1, "Sr 4d": 1, "the rest": 1}, "shares_of_the_lowest_empty_state_percent": {"V 3d": 93, "Ac 6d": 2, "Sr 4d": 2, "Ac 5f": 1, "O 2p": 1, "the rest": 1}}, "structure": {"cell": {"a": 3.9, "c": 12.975}, "sites": [["Sr", "2a", 0, 0, 0], ["Ac", "2a", 0, 0, 0.2863], ["V", "2a", 0, 0, 0.6363], ["O", "2a", 0, 0, 0.4734], ["O", "2a", 0, 0, 0.8072], ["O", "4b", 0, 0.5, 0.1427]], "relaxed_in": "r²SCAN+U (U = 1 eV on V)", "starting_structure": "a calculated one from the Alexandria database"}, "ground_state": {"method": "r²SCAN+U", "program": "our DFT code", "energy_above_hull_meV_per_atom": 0, "magnetic_order": "antiferromagnetic"}, "notes_on_the_results": {"notes": ["The remaining notes are on the crystal's structure and ground state.", "The electrons with a U may settle in several states, and this is the lowest that a search found in this cell."]}, "run_times": {"this_property": ["Our DFT code, r²SCAN+U single point with density of states, 2 runs (14 atoms, 6×6×6 k-mesh, 1,210-point k-mesh for the density of states, spin-polarised): 1.9 to 2.4 min each on 16 vCPUs (Intel Xeon).", "Of these, the runs added for the analysis of the shells (methods run: r²SCAN+U) used 38 vCPU-minutes.", "Of these, the runs added for the analysis of the band edges (methods run: r²SCAN+U) used 30 vCPU-minutes.", "A calculation may also rest on runs that weren't added for it."]}}